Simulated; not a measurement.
{"formula": "Sc2TiPtN", "space_group": "P4/mmm", "property": "plasma frequency and Fermi velocity", "method": {"name": "r²SCAN", "program": "The DFT code and BoltzTraP2 26.3.1", "known_error": "In our tests on 28 metals, its plasma frequencies missed the measured ones by 13% in the median and were mostly too high, most of all in the magnets Fe and FeSn, at 1.7 and 2.6 times the measured."}, "notes": ["BoltzTraP2 interpolated the bands from 576 irreducible k-points. The sums over the Fermi surface are at 300 K, without spin–orbit coupling, averaged over magnetic domains. The plasma frequency is Drude's, unscreened. All electrons are taken to have one mean free path λ, which isn't calculated. Correlations that make electrons heavier are left out.", "These are the figures of the magnetic order that is given, and can change much with that order."], "caution": "The crystal's structure or ground state is in some doubt; see the notes after the results.", "structure": {"cell": {"a": 4.389, "c": 4.012}, "sites": [["Sc", "2e", 0, 0.5, 0.5], ["Ti", "1a", 0, 0, 0], ["Pt", "1c", 0.5, 0.5, 0], ["N", "1b", 0, 0, 0.5]], "relaxed_in": "r²SCAN", "starting_structure": "a calculated one from the Alexandria database"}, "values": {"plasma_frequency_eV": 3.46, "rms_fermi_velocity_1e5_m_per_s": 3.78, "resistivity_times_mean_free_path_1e-16_ohm_m2": 17.2, "lowest_plasma_frequency_eV": 2.19, "highest_plasma_frequency_eV": 5.12, "resistivity_times_mean_free_path_along_best_axis_1e-16_ohm_m2": 8.35, "resistivity_times_mean_free_path_along_worst_axis_1e-16_ohm_m2": 36.5}, "ground_state": {"method": "r²SCAN", "program": "dft", "energy_above_hull_meV_per_atom": 105, "magnetic_order": "antiferromagnetic"}, "notes_on_the_results": {"notes": ["The plasma frequency is 2.19 eV in the ab plane and 5.12 along c, with a root mean square of 3.46. On their own k-mesh, these sums have 0.49 states per eV and atom at the Fermi level.", "The resistivity times λ is 36.5 × 10⁻¹⁶ Ω m² in the ab plane and 8.35 along c, with a harmonic mean of 17.2.", "The remaining notes are on the crystal's structure and ground state.", "Only some starts reach its moments, and DFT often gives such a metal moments that the real one lacks, so this one's may not be real."]}, "run_times": {"this_property": ["r²SCAN single point with band energies, 5 runs (10 atoms, 576 k-points, spin-polarised): from 28 s (bands at 100 k-points) to 40 s (bands at 576 k-points) on 16 vCPUs (Intel Xeon), summing to 2.9 min.", "BoltzTraP2, band interpolation and Boltzmann transport, 3 runs (10 atoms, 14 bands): from 5 s (100 irreducible k-points) to 7 s (576 irreducible k-points) on 4 vCPUs (AMD EPYC), summing to 17 s.", "Together these used 47 vCPU-minutes."]}}